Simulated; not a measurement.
{"material": "amorphous Sc₀.₆B₀.₄O₁.₅ on GaN", "family": "amorphous insulators on GaN and silicon carbide", "design": {"channel": "GaN", "host": "Sc", "guest": "B", "share": 0.4, "nitrogen": 0}, "what": "one periodic stack of amorphous Sc₀.₆B₀.₄O₁.₅ and GaN(0001), with two interfaces", "formula": "Ga120Sc30B20H18N120O84", "method": "Quenched from the melt with the learned potential PET-MAD, and partly relaxed in r²SCAN with the channel's inner planes held. The barriers use this stack's line-up, HSE06 edges for the channel, and dielectric-dependent PBE0 edges for the vibrating glass. The channel is two mirrored halves, whose backs are capped with hydrogen and face each other across a gap.", "check_against_measurements": {"summary": "Barriers for holes were compared with 18 photoemission values from three groups, mostly of simple oxides on GaN. A change of insulator within one group's values was 0.63 eV off, against 1.03 eV for predicting no change, but among the metal oxides alone it was hardly better than predicting no change. Barriers for electrons failed the same check (1.6 eV off, no better than no change), and oxynitrides, the interface's own dipole and the other properties are unchecked.", "properties": {"barrier for holes": {"bar": "missed, with an error in a change of 0.63 eV, where 0.5 was allowed and predicting no change gives 1.03", "least_change_taken_as_resolved": "0.65 eV"}}, "failed": {"barrier for electrons": "an error in a change of 1.63 eV, against a bar of 0.50 and 1.60 for predicting no change"}}, "known_limit": "Against 12 measured cases on GaN and SiC, ten of this method's conduction edges were within about 0.8 eV, as often high as low. MgO's was about 3 eV too low, and that of an oxide of Al and Ti 1.5 eV too high. So a change in the barrier for electrons between insulators was no better than predicting none.", "caveats": ["By our own rule, a cell is partly crystallised if its cations' strongest Bragg peak is over half a perfect crystal's. Glassy ones have 0.15 to 0.4 of it, and some lie between.", "The hybrid's gaps of these glasses can miss those of real films by about 2 eV either way. Silica's is 9.9 eV against a measured 8.9 (Afanas'ev and Stesmans, 2000), and MgO's barriers on GaN are 2.3 eV for holes and 0.1 for electrons, against a measured 1.2 and 2.8 (Supardan and colleagues, 2019)."], "quench_ps": 14.1, "partly_crystallised": false, "strongest_bragg_peak_of_the_cations": 0.192, "barriers_ev": {"electrons": 2.814, "holes": 1.031}, "r2scan_gap_at_one_k_point_ev": 2.044, "largest_force_left_ev_angstrom": 0.136, "structure_from_learned_potential": {"lattice_angstrom": [[9.567, 5.524, 0.0], [-9.567, 5.524, 0.0], [0.0, 0.0, 46.413]], "sites_fractional": [["Ga", 0.9995, 0.4999, 0.6023], ["Ga", 0.1685, 0.8398, 0.6032], ["Ga", 0.0013, 0.0049, 0.6049], ["Ga", 0.1723, 0.3374, 0.6066], ["Ga", 0.3318, 0.6674, 0.6068], ["Ga", 0.3318, 0.1635, 0.6044], ["Ga", 0.5009, 0.499, 0.6056], ["Ga", 0.6646, 0.8359, 0.6051], ["Ga", 0.5066, 0.0047, 0.6027], ["Ga", 0.6635, 0.3297, 0.6039], ["Ga", 0.8327, 0.669, 0.6037], ["Ga", 0.8393, 0.1743, 0.6033], ["N", 0.1651, 0.67, 0.591], ["N", 0.338, 0.0016, 0.5901], ["N", 0.1684, 0.1695, 0.5911], ["N", 0.3361, 0.5024, 0.5916], ["N", 0.4978, 0.8333, 0.5911], ["N", 0.4981, 0.3302, 0.5906], ["N", 0.665, 0.6684, 0.5911], ["N", 0.8328, 0.0035, 0.5909], ["N", 0.6728, 0.1709, 0.5893], ["N", 0.83, 0.4994, 0.5909], ["N", 0.9994, 0.8369, 0.5904], ["N", 0.0078, 0.3373, 0.59], ["Ga", 0.1673, 0.6674, 0.5488], ["Ga", 0.3341, 0.0006, 0.5482], ["Ga", 0.1668, 0.1675, 0.549], ["Ga", 0.3335, 0.5, 0.5494], ["Ga", 0.4994, 0.8326, 0.5489], ["Ga", 0.4995, 0.3329, 0.5487], ["Ga", 0.6658, 0.6667, 0.5489], ["Ga", 0.8332, 0.0002, 0.5488], ["Ga", 0.6678, 0.1676, 0.5478], ["Ga", 0.8325, 0.4997, 0.5485], ["Ga", 0.9998, 0.834, 0.5485], ["Ga", 0.0017, 0.3335, 0.5483], ["N", 0.0, 0.5, 0.5348], ["N", 0.1667, 0.8333, 0.5348], ["N", 0.0, 0.0, 0.5348], ["N", 0.1667, 0.3333, 0.5348], ["N", 0.3333, 0.6667, 0.5348], ["N", 0.3333, 0.1667, 0.5348], ["N", 0.5, 0.5, 0.5348], ["N", 0.6667, 0.8333, 0.5348], ["N", 0.5, 0.0, 0.5348], ["N", 0.6667, 0.3333, 0.5348], ["N", 0.8333, 0.6667, 0.5348], ["N", 0.8333, 0.1667, 0.5348], ["Ga", 0.0, 0.5, 0.4926], ["Ga", 0.1667, 0.8333, 0.4926], ["Ga", 0.0, 0.0, 0.4926], ["Ga", 0.1667, 0.3333, 0.4926], ["Ga", 0.3333, 0.6667, 0.4926], ["Ga", 0.3333, 0.1667, 0.4926], ["Ga", 0.5, 0.5, 0.4926], ["Ga", 0.6667, 0.8333, 0.4926], ["Ga", 0.5, 0.0, 0.4926], ["Ga", 0.6667, 0.3333, 0.4926], ["Ga", 0.8333, 0.6667, 0.4926], ["Ga", 0.8333, 0.1667, 0.4926], ["N", 0.1667, 0.6667, 0.4788], ["N", 0.3333, 1.0, 0.4788], ["N", 0.1667, 0.1667, 0.4788], ["N", 0.3333, 0.5, 0.4788], ["N", 0.5, 0.8333, 0.4788], ["N", 0.5, 0.3333, 0.4788], ["N", 0.6667, 0.6667, 0.4788], ["N", 0.8333, 1.0, 0.4788], ["N", 0.6667, 0.1667, 0.4788], ["N", 0.8333, 0.5, 0.4788], ["N", 0.0, 0.8333, 0.4788], ["N", 1.0, 0.3333, 0.4788], ["Ga", 0.1667, 0.6667, 0.4366], ["Ga", 0.3333, 1.0, 0.4366], ["Ga", 0.1667, 0.1667, 0.4366], ["Ga", 0.3333, 0.5, 0.4366], ["Ga", 0.5, 0.8333, 0.4366], ["Ga", 0.5, 0.3333, 0.4366], ["Ga", 0.6667, 0.6667, 0.4366], ["Ga", 0.8333, 1.0, 0.4366], ["Ga", 0.6667, 0.1667, 0.4366], ["Ga", 0.8333, 0.5, 0.4366], ["Ga", 0.0, 0.8333, 0.4366], ["Ga", 1.0, 0.3333, 0.4366], ["N", 0.0, 0.5, 0.4229], ["N", 0.1667, 0.8333, 0.4229], ["N", 0.0, 0.0, 0.4229], ["N", 0.1667, 0.3333, 0.4229], ["N", 0.3333, 0.6667, 0.4229], ["N", 0.3333, 0.1667, 0.4229], ["N", 0.5, 0.5, 0.4229], ["N", 0.6667, 0.8333, 0.4229], ["N", 0.5, 0.0, 0.4229], ["N", 0.6667, 0.3333, 0.4229], ["N", 0.8333, 0.6667, 0.4229], ["N", 0.8333, 0.1667, 0.4229], ["Ga", 0.0, 0.5, 0.3807], ["Ga", 0.1667, 0.8333, 0.3807], ["Ga", 0.0, 0.0, 0.3807], ["Ga", 0.1667, 0.3333, 0.3807], ["Ga", 0.3333, 0.6667, 0.3807], ["Ga", 0.3333, 0.1667, 0.3807], ["Ga", 0.5, 0.5, 0.3807], ["Ga", 0.6667, 0.8333, 0.3807], ["Ga", 0.5, 0.0, 0.3807], ["Ga", 0.6667, 0.3333, 0.3807], ["Ga", 0.8333, 0.6667, 0.3807], ["Ga", 0.8333, 0.1667, 0.3807], ["N", 0.1667, 0.6667, 0.3669], ["N", 0.3333, 1.0, 0.3669], ["N", 0.1667, 0.1667, 0.3669], ["N", 0.3333, 0.5, 0.3669], ["N", 0.5, 0.8333, 0.3669], ["N", 0.5, 0.3333, 0.3669], ["N", 0.6667, 0.6667, 0.3669], ["N", 0.8333, 1.0, 0.3669], ["N", 0.6667, 0.1667, 0.3669], ["N", 0.8333, 0.5, 0.3669], ["N", 0.0, 0.8333, 0.3669], ["N", 1.0, 0.3333, 0.3669], ["H", 0.3333, 1.0, 0.3449], ["H", 0.1667, 0.1667, 0.3449], ["H", 0.3333, 0.5, 0.3449], ["H", 0.5, 0.8333, 0.3449], ["H", 0.6667, 0.6667, 0.3449], ["H", 0.6667, 0.1667, 0.3449], ["H", 0.8333, 0.5, 0.3449], ["H", 0.0, 0.8333, 0.3449], ["H", 1.0, 0.3333, 0.3449], ["Ga", 0.998, 0.5109, 0.0024], ["Ga", 0.1745, 0.8369, 0.0011], ["Ga", 0.0017, 0.9992, 0.0026], ["Ga", 0.1727, 0.3399, 0.0016], ["Ga", 0.3393, 0.6662, 0.9994], ["Ga", 0.3351, 0.1646, 0.9987], ["Ga", 0.5033, 0.4981, 0.9987], ["Ga", 0.6734, 0.8331, 0.9988], ["Ga", 0.5007, 0.998, 0.9995], ["Ga", 0.6646, 0.3301, 0.0018], ["Ga", 0.8417, 0.6571, 0.0034], ["Ga", 0.8398, 0.1708, 0.9976], ["N", 0.1727, 0.6689, 0.0134], ["N", 0.3367, 0.0011, 0.0143], ["N", 0.1693, 0.168, 0.0136], ["N", 0.3412, 0.5034, 0.0145], ["N", 0.506, 0.833, 0.0134], ["N", 0.4962, 0.3311, 0.0142], ["N", 0.6744, 0.665, 0.0122], ["N", 0.8354, 0.0026, 0.0132], ["N", 0.6699, 0.163, 0.0126], ["N", 0.8293, 0.4908, 0.0176], ["N", 0.0033, 0.8324, 0.0144], ["N", 0.0025, 0.3412, 0.0126], ["Ga", 0.1683, 0.6671, 0.0561], ["Ga", 0.3343, 0.0009, 0.0561], ["Ga", 0.1683, 0.1673, 0.0559], ["Ga", 0.3351, 0.501, 0.0561], ["Ga", 0.5009, 0.8334, 0.0555], ["Ga", 0.4989, 0.3332, 0.0558], ["Ga", 0.6668, 0.6661, 0.0555], ["Ga", 0.8328, 0.0005, 0.0556], ["Ga", 0.6674, 0.1658, 0.0553], ["Ga", 0.8325, 0.4983, 0.0582], ["Ga", 0.0007, 0.8335, 0.0566], ["Ga", 0.9997, 0.3337, 0.0556], ["N", 0.0, 0.5, 0.0697], ["N", 0.1667, 0.8333, 0.0697], ["N", 0.0, 0.0, 0.0697], ["N", 0.1667, 0.3333, 0.0697], ["N", 0.3333, 0.6667, 0.0697], ["N", 0.3333, 0.1667, 0.0697], ["N", 0.5, 0.5, 0.0697], ["N", 0.6667, 0.8333, 0.0697], ["N", 0.5, 0.0, 0.0697], ["N", 0.6667, 0.3333, 0.0697], ["N", 0.8333, 0.6667, 0.0697], ["N", 0.8333, 0.1667, 0.0697], ["Ga", 0.0, 0.5, 0.1119], ["Ga", 0.1667, 0.8333, 0.1119], ["Ga", 0.0, 0.0, 0.1119], ["Ga", 0.1667, 0.3333, 0.1119], ["Ga", 0.3333, 0.6667, 0.1119], ["Ga", 0.3333, 0.1667, 0.1119], ["Ga", 0.5, 0.5, 0.1119], ["Ga", 0.6667, 0.8333, 0.1119], ["Ga", 0.5, 0.0, 0.1119], ["Ga", 0.6667, 0.3333, 0.1119], ["Ga", 0.8333, 0.6667, 0.1119], ["Ga", 0.8333, 0.1667, 0.1119], ["N", 0.1667, 0.6667, 0.1257], ["N", 0.3333, 1.0, 0.1257], ["N", 0.1667, 0.1667, 0.1257], ["N", 0.3333, 0.5, 0.1257], ["N", 0.5, 0.8333, 0.1257], ["N", 0.5, 0.3333, 0.1257], ["N", 0.6667, 0.6667, 0.1257], ["N", 0.8333, 1.0, 0.1257], ["N", 0.6667, 0.1667, 0.1257], ["N", 0.8333, 0.5, 0.1257], ["N", 0.0, 0.8333, 0.1257], ["N", 1.0, 0.3333, 0.1257], ["Ga", 0.1667, 0.6667, 0.1679], ["Ga", 0.3333, 1.0, 0.1679], ["Ga", 0.1667, 0.1667, 0.1679], ["Ga", 0.3333, 0.5, 0.1679], ["Ga", 0.5, 0.8333, 0.1679], ["Ga", 0.5, 0.3333, 0.1679], ["Ga", 0.6667, 0.6667, 0.1679], ["Ga", 0.8333, 1.0, 0.1679], ["Ga", 0.6667, 0.1667, 0.1679], ["Ga", 0.8333, 0.5, 0.1679], ["Ga", 0.0, 0.8333, 0.1679], ["Ga", 1.0, 0.3333, 0.1679], ["N", 0.0, 0.5, 0.1817], ["N", 0.1667, 0.8333, 0.1817], ["N", 0.0, 0.0, 0.1817], ["N", 0.1667, 0.3333, 0.1817], ["N", 0.3333, 0.6667, 0.1817], ["N", 0.3333, 0.1667, 0.1817], ["N", 0.5, 0.5, 0.1817], ["N", 0.6667, 0.8333, 0.1817], ["N", 0.5, 0.0, 0.1817], ["N", 0.6667, 0.3333, 0.1817], ["N", 0.8333, 0.6667, 0.1817], ["N", 0.8333, 0.1667, 0.1817], ["Ga", 0.0, 0.5, 0.2238], ["Ga", 0.1667, 0.8333, 0.2238], ["Ga", 0.0, 0.0, 0.2238], ["Ga", 0.1667, 0.3333, 0.2238], ["Ga", 0.3333, 0.6667, 0.2238], ["Ga", 0.3333, 0.1667, 0.2238], ["Ga", 0.5, 0.5, 0.2238], ["Ga", 0.6667, 0.8333, 0.2238], ["Ga", 0.5, 0.0, 0.2238], ["Ga", 0.6667, 0.3333, 0.2238], ["Ga", 0.8333, 0.6667, 0.2238], ["Ga", 0.8333, 0.1667, 0.2238], ["N", 0.1667, 0.6667, 0.2376], ["N", 0.3333, 1.0, 0.2376], ["N", 0.1667, 0.1667, 0.2376], ["N", 0.3333, 0.5, 0.2376], ["N", 0.5, 0.8333, 0.2376], ["N", 0.5, 0.3333, 0.2376], ["N", 0.6667, 0.6667, 0.2376], ["N", 0.8333, 1.0, 0.2376], ["N", 0.6667, 0.1667, 0.2376], ["N", 0.8333, 0.5, 0.2376], ["N", 0.0, 0.8333, 0.2376], ["N", 1.0, 0.3333, 0.2376], ["H", 0.3333, 1.0, 0.2596], ["H", 0.1667, 0.1667, 0.2596], ["H", 0.3333, 0.5, 0.2596], ["H", 0.5, 0.8333, 0.2596], ["H", 0.6667, 0.6667, 0.2596], ["H", 0.6667, 0.1667, 0.2596], ["H", 0.8333, 0.5, 0.2596], ["H", 0.0, 0.8333, 0.2596], ["H", 1.0, 0.3333, 0.2596], ["O", 0.1356, 0.6617, 0.6928], ["Sc", 0.1726, 0.865, 0.7244], ["Sc", 0.9952, 0.9996, 0.7765], ["O", 0.6732, 0.8208, 0.9587], ["O", 0.1713, 0.1903, 0.6968], ["O", 0.1538, 0.8356, 0.9598], ["O", 0.24, 0.7275, 0.8667], ["O", 0.926, 0.7816, 0.9427], ["O", 0.9112, 0.274, 0.7875], ["O", 0.6141, 0.5758, 0.7427], ["O", 0.9994, 0.2662, 0.9143], ["O", 0.6164, 0.1482, 0.6857], ["Sc", 0.8375, 0.7421, 0.7278], ["O", 0.6104, 0.7392, 0.8108], ["Sc", 0.6689, 0.4874, 0.6709], ["O", 0.3626, 0.4993, 0.6916], ["O", 0.1374, 0.6794, 0.8089], ["Sc", 0.969, 0.4908, 0.7186], ["O", 0.9215, 0.914, 0.8541], ["Sc", 0.524, 0.3166, 0.9379], ["B", 0.1617, 0.1315, 0.7239], ["O", 0.3106, 0.1294, 0.6444], ["O", 0.6437, 0.477, 0.9114], ["Sc", 0.6796, 0.4165, 0.7519], ["O", 0.9231, 0.069, 0.8175], ["Sc", 0.3407, 0.5007, 0.9343], ["O", 0.5092, 0.5014, 0.958], ["B", 0.7053, 0.5533, 0.8875], ["Sc", 0.006, 0.6838, 0.6681], ["Sc", 0.4254, 0.6935, 0.8757], ["O", 0.365, 0.6953, 0.739], ["Sc", 0.6784, 0.6534, 0.783], ["Sc", 0.0964, 0.1944, 0.9372], ["O", 0.4812, 0.0001, 0.8443], ["O", 0.1134, 0.3718, 0.8469], ["B", 0.6568, 0.144, 0.9123], ["Sc", 0.8979, 0.2482, 0.8297], ["O", 0.8448, 0.517, 0.6891], ["O", 0.992, 0.8212, 0.697], ["O", 0.0527, 0.8556, 0.7612], ["O", 0.8241, 0.664, 0.8112], ["Sc", 0.5167, 0.6348, 0.714], ["O", 0.8293, 0.0044, 0.6883], ["O", 0.6952, 0.6827, 0.6922], ["O", 0.8068, 0.835, 0.7623], ["O", 0.9889, 0.014, 0.6442], ["O", 0.7646, 0.6966, 0.8918], ["O", 0.1988, 0.106, 0.7995], ["B", 0.4957, 0.6723, 0.8278], ["O", 0.9153, 0.444, 0.8404], ["O", 0.5351, 0.8397, 0.7077], ["O", 0.3274, 0.9916, 0.7947], ["B", 0.708, 0.9829, 0.8776], ["O", 0.8279, 0.3306, 0.7433], ["O", 0.8348, 0.6727, 0.6437], ["Sc", 0.1105, 0.5557, 0.8412], ["B", 0.8576, 0.3379, 0.7721], ["O", 0.3488, 0.1468, 0.959], ["O", 0.2568, 0.0898, 0.7317], ["Sc", 0.5087, 0.831, 0.9394], ["O", 0.8681, 0.2201, 0.6435], ["O", 0.5073, 0.6701, 0.9147], ["O", 0.6716, 0.8516, 0.6446], ["Sc", 0.2091, 0.5307, 0.6758], ["O", 0.0584, 0.1124, 0.7422], ["B", 0.2849, 0.2356, 0.8935], ["O", 0.4689, 0.9656, 0.9605], ["B", 0.6044, 0.1704, 0.6569], ["O", 0.7016, 0.2076, 0.8366], ["O", 0.5824, 0.4272, 0.7897], ["O", 0.667, 0.3575, 0.9642], ["O", 0.5087, 0.2201, 0.8255], ["O", 0.014, 0.0106, 0.9625], ["O", 0.3146, 0.3102, 0.9187], ["B", 0.2565, 0.9969, 0.6574], ["O", 0.9472, 0.6183, 0.9711], ["O", 0.6379, 0.8492, 0.8695], ["Sc", 0.6721, 0.6657, 0.9322], ["B", 0.257, 0.8016, 0.8912], ["Sc", 0.1153, 0.9675, 0.8737], ["B", 0.939, 0.353, 0.6559], ["Sc", 0.6457, 0.9719, 0.6751], ["O", 0.6475, 0.2993, 0.6446], ["O", 0.8208, 0.429, 0.7863], ["O", 0.5073, 0.3343, 0.6949], ["O", 0.1959, 0.3582, 0.9626], ["O", 0.5364, 0.1477, 0.9153], ["O", 0.3096, 0.6553, 0.645], ["Sc", 0.9922, 0.6716, 0.7815], ["Sc", 0.4518, 0.1394, 0.7123], ["O", 0.9889, 0.3552, 0.6832], ["O", 0.6576, 0.0231, 0.9019], ["O", 0.2114, 0.2571, 0.8719], ["O", 0.3858, 0.6957, 0.8291], ["O", 0.2969, 0.1202, 0.8925], ["Sc", 0.7197, 0.4106, 0.8248], ["B", 0.1953, 0.3755, 0.8692], ["O", 0.183, 0.9346, 0.8355], ["O", 0.5078, 0.4624, 0.6438], ["O", 0.1759, 0.8554, 0.8995], ["O", 0.7792, 0.2506, 0.9224], ["B", 0.0142, 0.7412, 0.9563], ["B", 0.5581, 0.1343, 0.8358], ["Sc", 0.8322, 0.8446, 0.6652], ["O", 0.7029, 0.5121, 0.8601], ["O", 0.1678, 0.8706, 0.643], ["B", 0.9884, 0.9276, 0.9387], ["O", 0.8913, 0.1827, 0.9587], ["O", 0.3874, 0.9221, 0.7288], ["O", 0.8686, 0.596, 0.7444], ["B", 0.4292, 0.8287, 0.7253], ["O", 0.9838, 0.4801, 0.6425], ["O", 0.8351, 0.0738, 0.8636], ["B", 0.8949, 0.0147, 0.8439], ["Sc", 0.4214, 0.2141, 0.7865], ["Sc", 0.3472, 0.3294, 0.6708], ["O", 0.5522, 0.0442, 0.6418], ["Sc", 0.3214, 0.8493, 0.8232], ["B", 0.2158, 0.6139, 0.7399], ["O", 0.1517, 0.4851, 0.729], ["O", 0.0274, 0.9952, 0.9136], ["O", 0.5261, 0.2182, 0.7518], ["O", 0.2629, 0.4894, 0.8877], ["O", 0.137, 0.6727, 0.7489], ["B", 0.8892, 0.2355, 0.9315], ["Sc", 0.7372, 0.7167, 0.8472], ["B", 0.2281, 0.0082, 0.8099], ["Sc", 0.0067, 0.1662, 0.6723], ["O", 0.1771, 0.3328, 0.647], ["Sc", 0.3399, 0.9984, 0.9313], ["O", 0.2909, 0.9907, 0.6849], ["O", 0.5078, 0.5976, 0.8504], ["O", 0.3688, 0.8269, 0.9084], ["O", 0.3525, 0.6611, 0.9599]]}, "structure_after_r2scan": {"lattice_angstrom": [[9.567, 5.524, 0.0], [-9.567, 5.524, 0.0], [0.0, 0.0, 46.413]], "sites_fractional": [["Ga", 0.9995, 0.5005, 0.6025], ["Ga", 0.1685, 0.8408, 0.6035], ["Ga", 0.0008, 0.0056, 0.6052], ["Ga", 0.1718, 0.3375, 0.6067], ["Ga", 0.3316, 0.6682, 0.6065], ["Ga", 0.3315, 0.1644, 0.6044], ["Ga", 0.5005, 0.4995, 0.6056], ["Ga", 0.6645, 0.8368, 0.6052], ["Ga", 0.5063, 0.0053, 0.6027], ["Ga", 0.663, 0.3303, 0.6039], ["Ga", 0.8326, 0.67, 0.6039], ["Ga", 0.839, 0.1747, 0.6036], ["N", 0.1646, 0.6709, 0.5911], ["N", 0.3377, 0.0024, 0.5902], ["N", 0.168, 0.1699, 0.5911], ["N", 0.3356, 0.5028, 0.5916], ["N", 0.498, 0.8343, 0.5911], ["N", 0.4977, 0.3307, 0.5905], ["N", 0.6651, 0.6692, 0.5912], ["N", 0.8329, 0.0044, 0.591], ["N", 0.6728, 0.1717, 0.5893], ["N", 0.8299, 0.5, 0.5911], ["N", 0.9996, 0.838, 0.5906], ["N", 0.0073, 0.3378, 0.5902], ["Ga", 0.1672, 0.6677, 0.5489], ["Ga", 0.334, 0.0006, 0.5483], ["Ga", 0.1667, 0.1675, 0.5491], ["Ga", 0.3335, 0.5, 0.5496], ["Ga", 0.4995, 0.8327, 0.549], ["Ga", 0.4994, 0.333, 0.5488], ["Ga", 0.6658, 0.6668, 0.5491], ["Ga", 0.8332, 0.0004, 0.549], ["Ga", 0.6679, 0.1676, 0.548], ["Ga", 0.8324, 0.4999, 0.5487], ["Ga", 0.9998, 0.8342, 0.5487], ["Ga", 0.0018, 0.3335, 0.5485], ["N", 0.0, 0.5, 0.5348], ["N", 0.1667, 0.8333, 0.5348], ["N", 0.0, 0.0, 0.5348], ["N", 0.1667, 0.3333, 0.5348], ["N", 0.3333, 0.6667, 0.5348], ["N", 0.3333, 0.1667, 0.5348], ["N", 0.5, 0.5, 0.5348], ["N", 0.6667, 0.8333, 0.5348], ["N", 0.5, 0.0, 0.5348], ["N", 0.6667, 0.3333, 0.5348], ["N", 0.8333, 0.6667, 0.5348], ["N", 0.8333, 0.1667, 0.5348], ["Ga", 0.0, 0.5, 0.4926], ["Ga", 0.1667, 0.8333, 0.4926], ["Ga", 0.0, 0.0, 0.4926], ["Ga", 0.1667, 0.3333, 0.4926], ["Ga", 0.3333, 0.6667, 0.4926], ["Ga", 0.3333, 0.1667, 0.4926], ["Ga", 0.5, 0.5, 0.4926], ["Ga", 0.6667, 0.8333, 0.4926], ["Ga", 0.5, 0.0, 0.4926], ["Ga", 0.6667, 0.3333, 0.4926], ["Ga", 0.8333, 0.6667, 0.4926], ["Ga", 0.8333, 0.1667, 0.4926], ["N", 0.1667, 0.6667, 0.4788], ["N", 0.3333, 1.0, 0.4788], ["N", 0.1667, 0.1667, 0.4788], ["N", 0.3333, 0.5, 0.4788], ["N", 0.5, 0.8333, 0.4788], ["N", 0.5, 0.3333, 0.4788], ["N", 0.6667, 0.6667, 0.4788], ["N", 0.8333, 1.0, 0.4788], ["N", 0.6667, 0.1667, 0.4788], ["N", 0.8333, 0.5, 0.4788], ["N", 0.0, 0.8333, 0.4788], ["N", 1.0, 0.3333, 0.4788], ["Ga", 0.1667, 0.6667, 0.4366], ["Ga", 0.3333, 1.0, 0.4366], ["Ga", 0.1667, 0.1667, 0.4366], ["Ga", 0.3333, 0.5, 0.4366], ["Ga", 0.5, 0.8333, 0.4366], ["Ga", 0.5, 0.3333, 0.4366], ["Ga", 0.6667, 0.6667, 0.4366], ["Ga", 0.8333, 1.0, 0.4366], ["Ga", 0.6667, 0.1667, 0.4366], ["Ga", 0.8333, 0.5, 0.4366], ["Ga", 0.0, 0.8333, 0.4366], ["Ga", 1.0, 0.3333, 0.4366], ["N", 0.0, 0.5, 0.4229], ["N", 0.1667, 0.8333, 0.4229], ["N", 0.0, 0.0, 0.4229], ["N", 0.1667, 0.3333, 0.4229], ["N", 0.3333, 0.6667, 0.4229], ["N", 0.3333, 0.1667, 0.4229], ["N", 0.5, 0.5, 0.4229], ["N", 0.6667, 0.8333, 0.4229], ["N", 0.5, 0.0, 0.4229], ["N", 0.6667, 0.3333, 0.4229], ["N", 0.8333, 0.6667, 0.4229], ["N", 0.8333, 0.1667, 0.4229], ["Ga", 0.0, 0.5, 0.3807], ["Ga", 0.1667, 0.8333, 0.3807], ["Ga", 0.0, 0.0, 0.3807], ["Ga", 0.1667, 0.3333, 0.3807], ["Ga", 0.3333, 0.6667, 0.3807], ["Ga", 0.3333, 0.1667, 0.3807], ["Ga", 0.5, 0.5, 0.3807], ["Ga", 0.6667, 0.8333, 0.3807], ["Ga", 0.5, 0.0, 0.3807], ["Ga", 0.6667, 0.3333, 0.3807], ["Ga", 0.8333, 0.6667, 0.3807], ["Ga", 0.8333, 0.1667, 0.3807], ["N", 0.1667, 0.6667, 0.3669], ["N", 0.3333, 1.0, 0.3669], ["N", 0.1667, 0.1667, 0.3669], ["N", 0.3333, 0.5, 0.3669], ["N", 0.5, 0.8333, 0.3669], ["N", 0.5, 0.3333, 0.3669], ["N", 0.6667, 0.6667, 0.3669], ["N", 0.8333, 1.0, 0.3669], ["N", 0.6667, 0.1667, 0.3669], ["N", 0.8333, 0.5, 0.3669], ["N", 0.0, 0.8333, 0.3669], ["N", 1.0, 0.3333, 0.3669], ["H", 0.3333, 1.0, 0.3449], ["H", 0.1667, 0.1667, 0.3449], ["H", 0.3333, 0.5, 0.3449], ["H", 0.5, 0.8333, 0.3449], ["H", 0.6667, 0.6667, 0.3449], ["H", 0.6667, 0.1667, 0.3449], ["H", 0.8333, 0.5, 0.3449], ["H", 0.0, 0.8333, 0.3449], ["H", 1.0, 0.3333, 0.3449], ["Ga", 0.9947, 0.5082, 0.0021], ["Ga", 0.1708, 0.8349, 0.0009], ["Ga", 0.9984, 0.9976, 0.0026], ["Ga", 0.1684, 0.3368, 0.0013], ["Ga", 0.3349, 0.663, 0.9993], ["Ga", 0.3314, 0.1617, 0.9987], ["Ga", 0.499, 0.4951, 0.9983], ["Ga", 0.6689, 0.8303, 0.9981], ["Ga", 0.4963, 0.9949, 0.9989], ["Ga", 0.661, 0.3284, 0.0009], ["Ga", 0.8381, 0.6545, 0.0031], ["Ga", 0.8346, 0.1679, 0.9975], ["N", 0.1692, 0.667, 0.0134], ["N", 0.3334, 0.9983, 0.0143], ["N", 0.1662, 0.166, 0.0137], ["N", 0.3373, 0.5003, 0.0143], ["N", 0.5024, 0.8302, 0.0131], ["N", 0.4932, 0.3289, 0.0141], ["N", 0.671, 0.6627, 0.0119], ["N", 0.8315, 0.0002, 0.0131], ["N", 0.6656, 0.1609, 0.0123], ["N", 0.826, 0.4884, 0.0175], ["N", 0.0001, 0.8304, 0.0144], ["N", 0.9984, 0.3381, 0.0125], ["Ga", 0.1679, 0.667, 0.056], ["Ga", 0.3341, 0.0006, 0.056], ["Ga", 0.1681, 0.1673, 0.0558], ["Ga", 0.3347, 0.5005, 0.0559], ["Ga", 0.5005, 0.8333, 0.0552], ["Ga", 0.4986, 0.333, 0.0556], ["Ga", 0.6664, 0.666, 0.0552], ["Ga", 0.832, 0.0001, 0.0555], ["Ga", 0.6666, 0.1656, 0.055], ["Ga", 0.832, 0.498, 0.058], ["Ga", 0.0004, 0.8333, 0.0566], ["Ga", 0.9992, 0.3336, 0.0555], ["N", 0.0, 0.5, 0.0697], ["N", 0.1667, 0.8333, 0.0697], ["N", 0.0, 0.0, 0.0697], ["N", 0.1667, 0.3333, 0.0697], ["N", 0.3333, 0.6667, 0.0697], ["N", 0.3333, 0.1667, 0.0697], ["N", 0.5, 0.5, 0.0697], ["N", 0.6667, 0.8333, 0.0697], ["N", 0.5, 0.0, 0.0697], ["N", 0.6667, 0.3333, 0.0697], ["N", 0.8333, 0.6667, 0.0697], ["N", 0.8333, 0.1667, 0.0697], ["Ga", 0.0, 0.5, 0.1119], ["Ga", 0.1667, 0.8333, 0.1119], ["Ga", 0.0, 0.0, 0.1119], ["Ga", 0.1667, 0.3333, 0.1119], ["Ga", 0.3333, 0.6667, 0.1119], ["Ga", 0.3333, 0.1667, 0.1119], ["Ga", 0.5, 0.5, 0.1119], ["Ga", 0.6667, 0.8333, 0.1119], ["Ga", 0.5, 0.0, 0.1119], ["Ga", 0.6667, 0.3333, 0.1119], ["Ga", 0.8333, 0.6667, 0.1119], ["Ga", 0.8333, 0.1667, 0.1119], ["N", 0.1667, 0.6667, 0.1257], ["N", 0.3333, 1.0, 0.1257], ["N", 0.1667, 0.1667, 0.1257], ["N", 0.3333, 0.5, 0.1257], ["N", 0.5, 0.8333, 0.1257], ["N", 0.5, 0.3333, 0.1257], ["N", 0.6667, 0.6667, 0.1257], ["N", 0.8333, 1.0, 0.1257], ["N", 0.6667, 0.1667, 0.1257], ["N", 0.8333, 0.5, 0.1257], ["N", 0.0, 0.8333, 0.1257], ["N", 1.0, 0.3333, 0.1257], ["Ga", 0.1667, 0.6667, 0.1679], ["Ga", 0.3333, 1.0, 0.1679], ["Ga", 0.1667, 0.1667, 0.1679], ["Ga", 0.3333, 0.5, 0.1679], ["Ga", 0.5, 0.8333, 0.1679], ["Ga", 0.5, 0.3333, 0.1679], ["Ga", 0.6667, 0.6667, 0.1679], ["Ga", 0.8333, 1.0, 0.1679], ["Ga", 0.6667, 0.1667, 0.1679], ["Ga", 0.8333, 0.5, 0.1679], ["Ga", 0.0, 0.8333, 0.1679], ["Ga", 1.0, 0.3333, 0.1679], ["N", 0.0, 0.5, 0.1817], ["N", 0.1667, 0.8333, 0.1817], ["N", 0.0, 0.0, 0.1817], ["N", 0.1667, 0.3333, 0.1817], ["N", 0.3333, 0.6667, 0.1817], ["N", 0.3333, 0.1667, 0.1817], ["N", 0.5, 0.5, 0.1817], ["N", 0.6667, 0.8333, 0.1817], ["N", 0.5, 0.0, 0.1817], ["N", 0.6667, 0.3333, 0.1817], ["N", 0.8333, 0.6667, 0.1817], ["N", 0.8333, 0.1667, 0.1817], ["Ga", 0.0, 0.5, 0.2238], ["Ga", 0.1667, 0.8333, 0.2238], ["Ga", 0.0, 0.0, 0.2238], ["Ga", 0.1667, 0.3333, 0.2238], ["Ga", 0.3333, 0.6667, 0.2238], ["Ga", 0.3333, 0.1667, 0.2238], ["Ga", 0.5, 0.5, 0.2238], ["Ga", 0.6667, 0.8333, 0.2238], ["Ga", 0.5, 0.0, 0.2238], ["Ga", 0.6667, 0.3333, 0.2238], ["Ga", 0.8333, 0.6667, 0.2238], ["Ga", 0.8333, 0.1667, 0.2238], ["N", 0.1667, 0.6667, 0.2376], ["N", 0.3333, 1.0, 0.2376], ["N", 0.1667, 0.1667, 0.2376], ["N", 0.3333, 0.5, 0.2376], ["N", 0.5, 0.8333, 0.2376], ["N", 0.5, 0.3333, 0.2376], ["N", 0.6667, 0.6667, 0.2376], ["N", 0.8333, 1.0, 0.2376], ["N", 0.6667, 0.1667, 0.2376], ["N", 0.8333, 0.5, 0.2376], ["N", 0.0, 0.8333, 0.2376], ["N", 1.0, 0.3333, 0.2376], ["H", 0.3333, 1.0, 0.2596], ["H", 0.1667, 0.1667, 0.2596], ["H", 0.3333, 0.5, 0.2596], ["H", 0.5, 0.8333, 0.2596], ["H", 0.6667, 0.6667, 0.2596], ["H", 0.6667, 0.1667, 0.2596], ["H", 0.8333, 0.5, 0.2596], ["H", 0.0, 0.8333, 0.2596], ["H", 1.0, 0.3333, 0.2596], ["O", 0.1326, 0.6615, 0.6931], ["Sc", 0.1656, 0.8684, 0.7254], ["Sc", 0.9765, 0.9968, 0.776], ["O", 0.6604, 0.8125, 0.9581], ["O", 0.1722, 0.1935, 0.6977], ["O", 0.1455, 0.8335, 0.96], ["O", 0.2164, 0.7115, 0.8678], ["O", 0.9162, 0.7767, 0.943], ["O", 0.9119, 0.2822, 0.7891], ["O", 0.6057, 0.5703, 0.7421], ["O", 0.9827, 0.2673, 0.9141], ["O", 0.6113, 0.1495, 0.6855], ["Sc", 0.8317, 0.7412, 0.7284], ["O", 0.5842, 0.7257, 0.8106], ["Sc", 0.667, 0.489, 0.6713], ["O", 0.3589, 0.5031, 0.6915], ["O", 0.1107, 0.6686, 0.8106], ["Sc", 0.9632, 0.4886, 0.7191], ["O", 0.9, 0.9043, 0.8547], ["Sc", 0.5099, 0.3085, 0.938], ["B", 0.1597, 0.1362, 0.7251], ["O", 0.3092, 0.1315, 0.6443], ["O", 0.6156, 0.4629, 0.9095], ["Sc", 0.67, 0.4129, 0.7527], ["O", 0.8998, 0.0574, 0.8182], ["Sc", 0.3264, 0.4903, 0.9342], ["O", 0.4976, 0.4931, 0.9579], ["B", 0.6819, 0.5406, 0.886], ["Sc", 0.0045, 0.6864, 0.6687], ["Sc", 0.4021, 0.6796, 0.8757], ["O", 0.3591, 0.6987, 0.7388], ["Sc", 0.6601, 0.6497, 0.7822], ["Sc", 0.0729, 0.1872, 0.9366], ["O", 0.4569, 0.9878, 0.8446], ["O", 0.093, 0.3609, 0.8488], ["B", 0.6351, 0.1316, 0.9123], ["Sc", 0.8772, 0.2362, 0.8303], ["O", 0.8434, 0.5167, 0.6887], ["O", 0.9874, 0.8204, 0.6975], ["O", 0.0321, 0.8527, 0.76], ["O", 0.8099, 0.6696, 0.81], ["Sc", 0.5125, 0.6376, 0.7141], ["O", 0.828, 0.0063, 0.6886], ["O", 0.6911, 0.6828, 0.6922], ["O", 0.7883, 0.8323, 0.7616], ["O", 0.9871, 0.0158, 0.6445], ["O", 0.7462, 0.684, 0.8911], ["O", 0.1769, 0.0949, 0.7992], ["B", 0.4706, 0.659, 0.8278], ["O", 0.8873, 0.4253, 0.8424], ["O", 0.5301, 0.8414, 0.7072], ["O", 0.3012, 0.9759, 0.7945], ["B", 0.6846, 0.9702, 0.8779], ["O", 0.825, 0.3323, 0.7447], ["O", 0.8337, 0.6746, 0.6437], ["Sc", 0.083, 0.5411, 0.842], ["B", 0.8542, 0.3424, 0.7736], ["O", 0.3401, 0.1395, 0.9594], ["O", 0.2572, 0.0989, 0.7344], ["Sc", 0.4938, 0.8219, 0.939], ["O", 0.8664, 0.221, 0.6439], ["O", 0.4912, 0.6608, 0.9145], ["O", 0.6713, 0.8558, 0.6447], ["Sc", 0.2068, 0.5353, 0.6752], ["O", 0.0504, 0.1122, 0.7421], ["B", 0.2627, 0.2201, 0.895], ["O", 0.4593, 0.9593, 0.9603], ["B", 0.6013, 0.1719, 0.6567], ["O", 0.6771, 0.1875, 0.8324], ["O", 0.5673, 0.4186, 0.7893], ["O", 0.6596, 0.3545, 0.9633], ["O", 0.4849, 0.2051, 0.8239], ["O", 0.0045, 0.0067, 0.9627], ["O", 0.2983, 0.2976, 0.9197], ["B", 0.2509, 0.9996, 0.6578], ["O", 0.9411, 0.6141, 0.9707], ["O", 0.6137, 0.8378, 0.869], ["Sc", 0.6561, 0.6555, 0.9312], ["B", 0.2323, 0.7862, 0.8922], ["Sc", 0.092, 0.9549, 0.8741], ["B", 0.9385, 0.354, 0.6563], ["Sc", 0.6453, 0.976, 0.6753], ["O", 0.6458, 0.3008, 0.6444], ["O", 0.812, 0.4304, 0.7874], ["O", 0.5045, 0.3349, 0.6949], ["O", 0.1793, 0.3492, 0.9623], ["O", 0.5162, 0.1375, 0.9149], ["O", 0.3092, 0.6592, 0.6446], ["Sc", 0.975, 0.6702, 0.7819], ["Sc", 0.4475, 0.1394, 0.7122], ["O", 0.9875, 0.3564, 0.6836], ["O", 0.6342, 0.0093, 0.9023], ["O", 0.1827, 0.2387, 0.8744], ["O", 0.3602, 0.6819, 0.8292], ["O", 0.275, 0.1049, 0.8935], ["Sc", 0.6927, 0.3906, 0.8242], ["B", 0.1723, 0.3612, 0.8711], ["O", 0.163, 0.9284, 0.8361], ["O", 0.506, 0.4639, 0.6439], ["O", 0.1502, 0.84, 0.8998], ["O", 0.7576, 0.2392, 0.9218], ["B", 0.0061, 0.7378, 0.9563], ["B", 0.5333, 0.1182, 0.8341], ["Sc", 0.8299, 0.8459, 0.6659], ["O", 0.68, 0.5023, 0.8584], ["O", 0.1666, 0.8724, 0.6432], ["B", 0.9735, 0.9217, 0.939], ["O", 0.8751, 0.1766, 0.9581], ["O", 0.382, 0.9244, 0.728], ["O", 0.8593, 0.5913, 0.7443], ["B", 0.4239, 0.8308, 0.7249], ["O", 0.9872, 0.4816, 0.6427], ["O", 0.8116, 0.062, 0.8643], ["B", 0.8729, 0.0045, 0.8447], ["Sc", 0.3994, 0.2005, 0.784], ["Sc", 0.3455, 0.3333, 0.6713], ["O", 0.5498, 0.0456, 0.6417], ["Sc", 0.2966, 0.8369, 0.8238], ["B", 0.2096, 0.6191, 0.7411], ["O", 0.144, 0.488, 0.7316], ["O", 0.0032, 0.9873, 0.9137], ["O", 0.5216, 0.2128, 0.7519], ["O", 0.2454, 0.4755, 0.8893], ["O", 0.1339, 0.6822, 0.7497], ["B", 0.8705, 0.2307, 0.931], ["Sc", 0.7164, 0.7069, 0.8462], ["B", 0.207, 0.999, 0.8101], ["Sc", 0.0063, 0.1674, 0.6732], ["O", 0.1753, 0.334, 0.6471], ["Sc", 0.3227, 0.9885, 0.931], ["O", 0.2788, 0.9954, 0.6858], ["O", 0.4842, 0.5858, 0.8505], ["O", 0.3451, 0.8145, 0.9094], ["O", 0.341, 0.6523, 0.96]]}, "definitions": "The barrier for holes is the channel's valence edge less the insulator's, and that for electrons is the insulator's conduction edge less the channel's. By our own rule, the glass's valence edge passes over one filled level for every 20 anions, which in oxides usually puts it 0.2 to 0.7 eV under the highest, and with nitrogen can put it further. Its conduction edge passes over up to as many empty levels that are spread over fewer than ten atoms.", "run_times": ["r²SCAN and HSE06 on the channel's crystal (4 atoms): 11 s on 16 vCPUs (Intel Xeon).", "melt, quench and vibrations of the glass with PET-MAD, 6 runs (115 atoms): 1,455 to 3,035 s each on 4 vCPUs (AMD EPYC, Intel Xeon).", "r²SCAN relaxation of the glass in the DFT code, 6 runs (115 atoms): 181 to 1,124 s each on 16 vCPUs (AMD EPYC, Intel Xeon).", "levels of the glass in the DFT code, once with HSE06 and twice with dielectric-dependent PBE0, 6 runs (115 atoms): 339 to 747 s each on 16 vCPUs (AMD EPYC, Intel Xeon).", "melt and quench of the insulator on the channel with PET-MAD, 10 runs (302 atoms): 718 to 1,752 s each on 16 vCPUs (AMD EPYC, Intel Xeon).", "r²SCAN relaxation of the stack in the DFT code, 10 runs (392 atoms): 630 to 1,550 s each on 16 vCPUs (Intel Xeon)."]}